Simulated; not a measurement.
{"material": "amorphous Si₈₅B₁₅ oxynitride with 85% N", "nominal_atomic_percent": {"B": 6.38, "N": 48.84, "O": 8.62, "Si": 36.16}, "how_its_cells_were_made": "The learned potential PET-MAD-S 1.6 cooled 6 melts of about 100 atoms (starting temperature 4000 to 4300 K) at 110 to 120 K/ps, with its pressure corrected to DFT's, to 45% of their starting temperature, and then to 300 K in a few ps. VASP, in r²SCAN+rVV10 without spin, then relaxed each glass's atoms and volume at 0 K. Springs kept the hot anions from pairing. So fast a quench leaves more disorder than a real glass has, and the composition may really crystallise or unmix.", "cell": "Number 1 of 6. One cell's values scatter about the glass's.", "atoms_in_the_cell": {"B": 6, "N": 48, "O": 9, "Si": 36}, "structure": {"method": "A learned potential's quench, last relaxed in r²SCAN+rVV10 by our DFT code.", "cubic_cell_side_angstrom": 10.278, "positions_angstrom": {"B": [[7.35, 4.85, 10.0], [5.69, 9.7, 2.15], [5.87, 6.91, 4.48], [1.91, 1.12, 3.13], [6.3, 0.83, 7.78], [4.38, 5.27, 5.98]], "N": [[1.46, 9.28, 5.49], [2.93, 2.02, 3.55], [3.95, 10.22, 5.15], [5.38, 2.62, 4.49], [6.47, 5.23, 0.84], [3.54, 0.64, 0.56], [4.53, 4.04, 6.85], [2.21, 7.09, 8.22], [5.24, 1.4, 6.98], [0.81, 5.95, 0.11], [7.7, 1.13, 7.49], [8.68, 0.99, 0.01], [0.63, 6.77, 5.09], [3.4, 7.62, 3.87], [7.41, 8.5, 9.85], [9.74, 2.79, 8.2], [3.07, 5.86, 5.77], [4.66, 8.81, 1.69], [5.6, 5.78, 5.4], [2.14, 3.26, 1.31], [0.0, 4.01, 5.72], [7.13, 9.82, 1.87], [4.62, 3.85, 2.18], [6.95, 2.4, 1.85], [5.93, 6.75, 3.02], [7.2, 4.52, 3.64], [8.91, 6.14, 2.16], [8.93, 8.88, 6.11], [8.27, 6.17, 5.86], [7.36, 3.45, 9.42], [10.08, 1.09, 5.68], [0.08, 0.13, 7.92], [5.83, 0.09, 8.94], [8.06, 1.25, 4.08], [0.98, 1.58, 10.27], [5.43, 0.52, 3.01], [3.67, 6.23, 1.37], [2.09, 4.19, 7.9], [3.37, 9.83, 8.16], [9.47, 3.52, 1.04], [7.19, 3.59, 6.46], [9.45, 8.44, 0.92], [2.3, 9.99, 2.88], [2.39, 8.38, 0.26], [0.51, 1.66, 2.89], [8.51, 5.72, 9.8], [1.24, 6.99, 2.53], [3.66, 2.25, 9.08]], "O": [[9.75, 7.74, 8.67], [6.54, 8.01, 4.93], [9.64, 8.59, 3.6], [2.37, 1.41, 6.65], [4.75, 7.82, 9.11], [0.33, 5.71, 7.49], [4.27, 4.69, 9.57], [2.34, 4.82, 3.57], [6.69, 8.1, 7.42]], "Si": [[3.18, 8.29, 8.97], [7.21, 5.77, 2.4], [9.63, 1.53, 4.14], [2.13, 6.37, 4.12], [3.75, 0.48, 6.74], [3.01, 3.58, 2.77], [8.71, 7.47, 9.91], [2.81, 9.19, 4.36], [9.62, 5.22, 0.8], [7.62, 7.79, 6.14], [4.73, 4.96, 0.84], [2.62, 2.05, 0.16], [1.11, 0.39, 6.52], [8.2, 9.65, 0.62], [0.54, 2.55, 1.38], [0.67, 6.71, 8.85], [0.01, 8.41, 5.09], [6.06, 3.37, 3.03], [10.05, 1.26, 9.16], [7.08, 0.96, 2.81], [8.0, 2.55, 0.53], [6.12, 8.66, 8.83], [2.18, 5.77, 7.14], [8.99, 0.23, 6.76], [3.7, 3.75, 8.33], [5.61, 2.89, 6.17], [2.06, 6.81, 1.05], [4.39, 1.25, 4.07], [8.02, 2.88, 7.84], [7.15, 4.93, 5.36], [3.1, 9.53, 1.39], [4.44, 7.33, 2.47], [9.9, 5.62, 5.79], [4.23, 0.64, 9.28], [0.55, 3.7, 7.27], [9.91, 7.59, 2.34]]}}, "density": {"method": "The volume that VASP's r²SCAN+rVV10 gave after the learned potential's quench.", "known_error": "It was 4% from the measured density (root mean square) in 45 oxide glasses and dense films.", "g_per_cm3": 2.89}, "thermal_conductivity": {"method": "Calculated by the harmonic theory of Allen and Feldman, in r²SCAN+rVV10 without spin, by our plane-wave PAW DFT code. That relaxed the cell's atoms again at its volume, to 0.003 eV/Å, and found its force constants by perturbation theory, at 500 eV and Γ. They were interpolated to 4×4×4 wavevectors, with the long-ranged forces of the Born charges. A mode's diffusivity sums its couplings to the others by the heat flux, and we gave that sum's delta function a Gaussian's standard deviation of 2 meV, which is four spacings of the lower half of the modes. The modes have Bose–Einstein statistics, and the structure is frozen at every temperature. Anharmonicity, the long free paths of sound waves, any electrons' heat and a film's interfaces are left out.", "known_error": "It usually reads low, and it failed its check on films. For about 55 bulk oxide glasses at room temperature, it gave a median 0.8 of the measured value, and 0.65 to 1.1 for eight in ten. About a quarter of those were measured as diffusivities, which we multiplied by our own heat capacities. For 19 oxide and nitride films the median was 0.8 too, but that range was 0.5 to 1.6, and it predicted the changes between one laboratory's films no better than assuming none. In–Zn and In–Ga–Zn oxides read 0.45 to 0.75, and no oxide of Hf or Zr could be checked. Other temperatures are nearly unchecked, and the cold values can be much lower still, as Si₃N₄'s was at 100 K.", "cautions": ["Some of these results are doubtful; see the notes after them."], "at_300_k_w_per_m_k": 1.34, "along_x_y_and_z_at_300_k_w_per_m_k": [1.54, 1.2, 1.28], "by_temperature_w_per_m_k": {"100 K": 0.483, "150 K": 0.781, "200 K": 1.02, "250 K": 1.2, "300 K": 1.34, "400 K": 1.53, "500 K": 1.65, "600 K": 1.73}, "notes_on_the_results": {"cautions": ["In this cell, halving or doubling the Gaussian changes the value at 100 K by 13%."]}}, "dielectric_response": {"method": "Perturbation theory in r²SCAN+rVV10 by our DFT code, on a shifted 2×2×2 mesh, with the ions' part from the harmonic modes at Γ. One soft mode can dominate that part in a cell.", "known_error": "These weren't themselves checked against measurements. In 356 oxide cells both constants were a median 2% above those of a method in VASP, whose static constant erred by about 25% against measured oxides. That one was 1.6 to 1.8 times too high for five of nine films with much La or Zr, and only 0.4 to 0.6 of the four highest measured constants, those of Nb₂O₅, SrTa₂O₆, LaLuO₃ and a bismuth borate.", "electronic_dielectric_constant": 3.81, "static_dielectric_constant": 7.81, "mean_born_charges_e": {"B": 2.15, "N": -2.36, "O": -2.01, "Si": 3.29}}, "run_times": ["r²SCAN+rVV10 relaxation, perturbation theory with a field and Allen–Feldman sums in our DFT code (99 atoms): 353 s on 16 vCPUs (AMD EPYC)."]}